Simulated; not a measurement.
{"formula": "CaLa7Mn8O24", "space_group": "Pm", "property": "orbital make-up of the electronic states", "method": {"name": "r²SCAN+U (U = 1.7 eV on Mn), with Löwdin's projections of the states", "program": "our DFT code", "known_error": "In our tests on eleven compounds of Cr to Ni, VASP's U, which acts on other orbitals than our DFT code's, gave the d states 1 to 9 points more of the valence edge, in one made the lowest empty state another band's, and moved the d states' centre up by up to 0.4 eV and the anion's p down by up to 0.6 in the five where those were compared, while another choice of orbitals often changes a share by 10 to 60% of itself."}, "notes": ["Our DFT code projects the states on free atoms' orbitals, made orthogonal by Löwdin's method, and our own script averages over energy, so counts and shares are approximate.", "A shell's centre is the mean energy of the middle 80% of its filled states, over all its element's atoms, and its marks are the means around their 10% and 90% points. Its count includes its share of the bonds, so a formally empty shell has one too.", "What a shell has below the lowest energy that is counted, as in the 2s bands of N, O and F, is left out, so its count can be short.", "Energies are from the Fermi level, and states are counted down to −12 eV. A shell may have gaps between its marks, so its centre is a mean and needn't be a level. Weight in a distant band can pull a mark far out, and the centre too.", "The U lowers the filled states of the shell that it acts on and raises the empty ones, so these figures depend on its size.", "Densities of states are of both spins, and are converged to about 5%, except beside narrow peaks and in dips. Those at the Fermi level are averaged over about 0.1 eV, so beside a steep edge they take in its tail.", "The rest of the states lies in shells that aren't named, such as most elements' outer s, or in no orbital, as between the atoms. Most metals' empty p shells aren't projected on, so their neighbours' counts and shares take in part of that weight.", "The empty d shell of Ca is projected on for the shares, and not for the counts.", "The d shells of Ca and La are wide enough to take in part of the neighbours' states, so their weight in the filled states and at the Fermi level can be too high.", "The f shell of La is empty in the free atom, so its count is mixed in from other states, and its weight in the filled states and at the Fermi level depends much on the projection.", "The remaining notes are on the crystal's structure and ground state.", "r²SCAN+U can choose the wrong magnetic order, or give one to a crystal that really has none."], "caution": "The crystal's structure or ground state is in some doubt; see the notes after the results.", "structure": {"cell": {"a": 7.8, "b": 7.803, "c": 7.823, "beta": 89.96}, "sites": [["Ca", "1a", -0.0044, 0, 0.0013], ["La", "1a", -0.003, 0, 0.5142], ["La", "1a", 0.4913, 0, 0.51], ["La", "1a", 0.5005, 0, 0.0139], ["La", "1b", 0.4667, 0.5, 0.0324], ["La", "1b", 0.4733, 0.5, 0.5376], ["La", "1b", 0.9687, 0.5, 0.5361], ["La", "1b", 0.9731, 0.5, 0.0407], ["Mn", "2c", 0.2305, 0.2476, 0.2717], ["Mn", "2c", 0.2319, 0.2482, 0.7754], ["Mn", "2c", 0.7339, 0.2484, 0.2727], ["Mn", "2c", 0.7353, 0.2484, 0.7763], ["O", "1a", 0.1883, 0, 0.2425], ["O", "1a", 0.2619, 0, 0.8114], ["O", "1a", 0.6954, 0, 0.7418], ["O", "1a", 0.7561, 0, 0.3209], ["O", "1b", 0.2078, 0.5, 0.7361], ["O", "1b", 0.2716, 0.5, 0.303], ["O", "1b", 0.7031, 0.5, 0.2333], ["O", "1b", 0.7692, 0.5, 0.8062], ["O", "2c", 0.2087, 0.2896, 0.0259], ["O", "2c", 0.2586, 0.2137, 0.5212], ["O", "2c", 0.4832, 0.2831, 0.8008], ["O", "2c", 0.4831, 0.2134, 0.247], ["O", "2c", 0.706, 0.2882, 0.5244], ["O", "2c", 0.7625, 0.2097, 0.0248], ["O", "2c", 0.9815, 0.2894, 0.3032], ["O", "2c", 0.9837, 0.2178, 0.7441]], "relaxed_in": "r²SCAN+U (U = 1.7 eV on Mn)", "starting_structure": "a guess, made by putting other elements into another crystal's structure, and relaxing or resizing it with learned potentials"}, "values": {"filled_shells": {"La 5d": {"electrons_per_atom": 1.1, "centre_eV": -4.49, "lower_mark_eV": -6.3, "upper_mark_eV": -2.6}, "La 4f": {"electrons_per_atom": 0.2, "centre_eV": -3.55, "lower_mark_eV": -5.8, "upper_mark_eV": -2.4}, "Mn 3d": {"electrons_per_atom": 4.9, "centre_eV": -4.51, "lower_mark_eV": -6.5, "upper_mark_eV": -1.6}, "O 2p": {"electrons_per_atom": 4.9, "centre_eV": -4.08, "lower_mark_eV": -6.3, "upper_mark_eV": -2.4}}, "states_at_the_fermi_level_per_eV_per_atom": 0.096, "mean_states_per_eV_per_atom_in_ranges_from_the_fermi_level": {"−1.5 to 0 eV": 0.11, "−0.3 to 0 eV": 0.094, "0 to 0.3 eV": 0.087, "0 to 1.5 eV": 0.11}, "shares_at_the_fermi_level_percent": {"Mn 3d": 50, "O 2p": 41, "La 5d": 1, "La 4f": 1, "the rest": 7}, "states_at_the_fermi_level_per_eV_per_atom_of_its_element": {"Ca 3d": 0.004, "La 5d": 0.007, "La 4f": 0.003, "Mn 3d": 0.24, "O 2p": 0.066}}, "ground_state": {"method": "r²SCAN+U", "program": "our DFT code", "energy_above_hull_meV_per_atom": 0, "magnetic_order": "ferromagnetic", "kind_of_order_is_decided_in_this_method": false}, "notes_on_the_results": {"notes": ["Within 1.5 eV of the Fermi level the density of states, per eV and atom and averaged over about 0.1 eV, is highest (0.16) at −0.80 eV. It stays above half of that from −1.43 to +0.13 eV. Within 1.5 eV of the Fermi level it is lowest (0.053) at the lower end of that range.", "The remaining notes are on the crystal's structure and ground state.", "The electrons with a U may settle in several states, and this is the lowest that a search found in this cell.", "The crystal comes out as a metal with its U, which suits insulators: a U favours moments, and an order of charges or orbitals that would open a gap can be missed."]}, "run_times": {"this_property": ["Our DFT code, r²SCAN+U single point with density of states, 2 runs (40 atoms, 5×5×5 k-mesh, 9×9×9 k-mesh for the density of states, spin-polarised): 18 min each on 16 vCPUs (AMD EPYC).", "Of these, the runs added for the analysis of the shells (methods run: r²SCAN+U) used 4.7 vCPU-hours.", "Of these, the runs added for the analysis of the Fermi level (methods run: r²SCAN+U) used 4.7 vCPU-hours.", "A calculation may also rest on runs that weren't added for it."]}}